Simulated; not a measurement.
{"formula": "CsUOBr4", "space_group": "C2/m", "property": "electric field gradients and quadrupole couplings", "method": {"name": "r²SCAN+rVV10", "program": "dft", "known_error": "In our tests on 74 crystals, none a known magnet or with a U, 83 quadrupole couplings lay typically 10% from the measured ones, but small ones can be far off, and in four salts with nearly degenerate d orbitals Fe's Mössbauer splittings were mostly 1.6 to 3 times too large."}, "notes": ["The gradients are for atoms at rest. Vzz is the tensor's principal value of largest size. A coupling is the size of eQVzz/h, for the isotope's tabulated quadrupole moment Q (Stone, IAEA, INDC(NDS)-0833, 2021). A site's number counts its element's sites in the structure's order.", "Spin–orbit coupling is left out, which can move the gradients at and beside U. In our tests it moved some heavy elements' by next to nothing, and Bi's in Bi₂Se₃ by over half.", "The gradients are those of the magnetic state, whose order, uneven filling of the orbitals or slight distortion can give a site a gradient or an asymmetry that the structure's symmetry forbids. Where it makes a site's atoms differ, the largest is given. An NQR line leaves out the hyperfine field of that order, which would split it.", "The remaining notes are on the crystal's structure and ground state.", "A partly filled 5f shell has several states in r²SCAN, and a calculation can end in one that is up to 0.1 eV per atom above the lowest, with another gap and another ranking of the magnetic orders.", "The ground state's moments on uranium are the spins alone, without the orbital moments that spin–orbit coupling brings. The real moments on uranium, and their order, may be quite different, or they may vanish.", "r²SCAN puts the filled 5f levels of uranium too high and the empty ones too low, so the real gap may be much wider than r²SCAN's, as it was by 1.5 to 2 eV in our tests of three dioxides.", "With spin–orbit coupling a gap in r²SCAN+rVV10 is usually too narrow, so it needn't be nearer the real one than the gap without.", "r²SCAN+rVV10 can choose the wrong magnetic order, or give one to a crystal that really has none."], "caution": "The crystal's structure or ground state is in some doubt; see the notes after the results.", "structure": {"cell": {"a": 13.306, "b": 4.13, "c": 8.635, "beta": 109.97}, "sites": [["Cs", "2a", 0, 0, 0], ["U", "2d", 0, 0.5, 0.5], ["O", "2c", 0, 0, 0.5], ["Br", "4i", 0.3535, 0, 0.6558], ["Br", "4i", 0.3438, 0, 0.1938]], "relaxed_in": "r²SCAN+rVV10", "starting_structure": "a guess, made by putting other elements into another crystal's structure, and relaxing or resizing it with learned potentials"}, "values": {"sites": {"Cs": {"Vzz_1e21_V_per_m2": 6.3, "asymmetry": 0.69, "isotope": "133Cs", "quadrupole_coupling_size_MHz": 0.523, "highest_NQR_line_MHz": 0.106}, "U": {"Vzz_1e21_V_per_m2": null}, "O": {"Vzz_1e21_V_per_m2": 2.47, "asymmetry": 0.15, "isotope": "17O", "quadrupole_coupling_size_MHz": 1.53, "highest_NQR_line_MHz": 0.457}, "Br1": {"Vzz_1e21_V_per_m2": 11.4, "asymmetry": 0.6, "Vzz_axis": "towards a neighbouring U", "isotope": "79Br", "quadrupole_coupling_size_MHz": 84.8, "highest_NQR_line_MHz": 44.9}, "Br2": {"Vzz_1e21_V_per_m2": 11.7, "asymmetry": 0.61, "Vzz_axis": "towards a neighbouring U", "isotope": "79Br", "quadrupole_coupling_size_MHz": 87.4, "highest_NQR_line_MHz": 46.3}}}, "ground_state": {"method": "r²SCAN+rVV10", "program": "dft", "energy_above_hull_meV_per_atom": 0, "magnetic_order": "antiferromagnetic"}, "notes_on_the_results": {"notes": ["In 10²¹ V/m², Vzz comes out as −40.7 (asymmetry 0.31) at U. That isn't given as a value, since the f shell may be partly filled, and this calculation can't be relied on for which of its orbitals are filled.", "By Löwdin's projections, Br1's p orbital along the axis of Vzz holds 1.66 electrons, and the two across it 1.78 each on average; Br2's p orbital along the axis of Vzz holds 1.67 electrons, and the two across it 1.80 each on average. These counts move charge from anions to cations, so they compare only between sites with like neighbours, and to about 0.03 electron. In our tests an imbalance of under 0.2 electron followed the gradient poorly.", "The remaining notes are on the crystal's structure and ground state.", "The crystal's strongest bonds, judged by their lengths, formed layers before its relaxation, and now form a three-dimensional network."]}, "run_times": {"this_property": ["r²SCAN+rVV10 single point with electric field gradients (14 atoms, 96 k-points, spin-polarised): 71 s on 16 vCPUs (Intel Xeon).", "r²SCAN+rVV10 single point (14 atoms, 96 k-points, spin-polarised): 35 s on 16 vCPUs (AMD EPYC).", "Together these used 28 vCPU-minutes."]}}